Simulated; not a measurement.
{"formula": "YScBiTe", "space_group": "R3m", "property": "Bader charges", "method": {"name": "r²SCAN+rVV10, with Bader's analysis of the density", "program": "our DFT code", "known_error": "In our tests on over 100 crystals, our DFT code's and VASP's mean charges of an element differed by 0.01 e in the median, and by about 0.3 e at most, in perchlorates, where our DFT code's match a calculation with all the electrons."}, "notes": ["A Bader charge is not an oxidation state: in a salt it's usually smaller, and in an alloy it also counts how the atoms share the space.", "Our own script averages the atoms' charges, and gives any maximum of the density on a bond between two like atoms of a non-metal or metalloid to those atoms.", "Electrons between the atoms, as in an electride, count as an atom's unless the density has a maximum there.", "The values leave out spin–orbit coupling.", "The remaining notes are on the crystal's structure and ground state.", "r²SCAN+rVV10 can give a metal moments that are too large, or that the real one lacks, and can choose the wrong order."], "caution": "The crystal's structure or ground state is in some doubt; see the notes after the results.", "values": {"mean_charges_e": {"Y": 1.55, "Sc": 1.57, "Bi": -1.68, "Te": -1.44}, "mean_basin_volumes_Å3": {"Y": 19.1, "Sc": 12.5, "Bi": 41.1, "Te": 40.5}}, "structure": {"cell": {"a": 4.195, "c": 22.27}, "sites": [["Y", "3a", 0, 0, 0], ["Sc", "3a", 0, 0, 0.1723], ["Bi", "3a", 0, 0, 0.5785], ["Te", "3a", 0, 0, 0.7581]], "relaxed_in": "r²SCAN+rVV10", "starting_structure": "a calculated one from the Alexandria database"}, "ground_state": {"method": "r²SCAN+rVV10", "program": "our DFT code", "energy_above_hull_meV_per_atom": 80, "magnetic_order": "ferromagnetic", "kind_of_order_is_decided_in_this_method": false}, "notes_on_the_results": {"notes": ["The remaining notes are on the crystal's structure and ground state.", "The magnetic order is undecided, since the lowest states are too close to rank with confidence."]}, "run_times": {"this_property": ["Our DFT code, r²SCAN+rVV10 single point with Bader charges (4 atoms, 2,048 k-points, spin-polarised): 54 s on 16 vCPUs (Intel Xeon)."]}}